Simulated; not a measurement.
{"formula": "MgZnPtO4", "space_group": "Imma", "property": "lattice thermal conductivity", "of": {"temperature_K": 300}, "method": {"name": "the phonons' Boltzmann equation with three-phonon, four-phonon and isotope scattering, and wave-like tunnelling between branches, on forces from r²SCAN", "program": "The DFT code, phono3py 4.13 and FourPhonon 1.3, with our own scripts for the force constants", "known_error": "In our test of r²SCAN near 300 K on 44 crystals that are bonded in three dimensions, it lay typically 13% above single crystals' measured values and 50% above polycrystals', and one in ten was off by a factor of 2."}, "notes": ["The conductivity is a mean over directions, for the perfect lattice as it is at 0 K, whether or not that survives to this temperature.", "The force constants were fitted to the forces in 100 randomly displaced supercells, with Born charges found by perturbation theory with r²SCAN.", "The strongest bonds set the cubic forces' share, which says little of a loosely held atom.", "The carriers' medians are weighted by the heat that each mode carries, and that of the free path needn't be the product of the other two. These medians follow whichever modes still carry the heat, so more scattering can raise them.", "Branches are counted from the lowest at each wavevector.", "The phonons' mesh has 630 wavevectors, and a listed mode's share of the heat is that of all its equivalent wavevectors together. The modes nearest Γ also stand for the longer waves that the mesh misses, so their shares, and those of the lowest frequencies, depend on the mesh.", "Tunnelling between branches is in the conductivity, and is left out of the shares of the heat and of the medians.", "The grains' walls are taken to scatter every phonon. The values by axis within one grain include tunnelling.", "The crystal is taken as perfectly ordered, and any mixing of its elements on one kind of site, as in a solid solution, would usually lower the conductivity, and greatly if their masses differ widely.", "Wavevectors q are in the reciprocal axes of the conventional cell.", "The values leave out spin–orbit coupling.", "The remaining notes are on the crystal's structure and ground state.", "The gap of an oxide of Zn, Cd, In or tetravalent Sn in r²SCAN is often half the real one."], "structure": {"cell": {"a": 5.913, "b": 6.125, "c": 8.488}, "sites": [["Mg", "4c", 0.25, 0.25, 0.25], ["Zn", "4e", 0, 0.25, 0.6479], ["Pt", "4a", 0, 0, 0], ["O", "8h", 0, 0.0215, 0.2384], ["O", "8i", 0.2263, 0.25, 0.0025]], "relaxed_in": "r²SCAN", "starting_structure": "a calculated one from the Alexandria database"}, "values": {"conductivity_W_per_m_K": 35, "conductivity_by_axis_W_per_m_K": {"a": 27, "b": 49, "c": 29}, "isotopically_pure_conductivity_W_per_m_K": 36, "conductivity_in_100_nm_grains_W_per_m_K": 13, "conductivity_by_axis_within_one_100_nm_grain_W_per_m_K": {"a": 12, "b": 19, "c": 9.1}, "frequency_below_which_heat_is_carried_in_100_nm_grains_cm-1": {"50%": 95, "90%": 246}, "percent_of_heat_by_the_lowest_three_branches_in_100_nm_grains": 69, "lattice_thermal_diffusivity_mm2_per_s": 12, "isochoric_heat_capacity_MJ_per_m3_K": 2.78, "heat_carriers": {"median_free_path_nm": 200, "median_speed_km_per_s": 3.1, "median_lifetime_ps": 54, "percent_of_heat_capacity_that_carries_half_the_heat": 0.96}, "frequency_below_which_heat_is_carried_cm-1": {"50%": 67, "90%": 163}, "percent_of_heat_by_frequency_cm-1": {"0 to 50": 30, "50 to 75": 29, "75 to 100": 18, "100 to 125": 11, "125 to 150": 2, "150 to 175": 1, "175 to 200": 2, "200 to 225": 2, "225 to 250": 2, "over 250": 4}, "percent_of_heat_by_branch": {"1": 25, "2": 41, "3": 21, "4": 1, "5": 0, "6": 0, "7 to 42": 11}, "modes_that_carry_the_most_heat": [{"branch": 2, "at": "q = (0, 0, 1/5)", "equivalent_wavevectors": 2, "frequency_cm-1": 25, "speed_km_per_s": 3.2, "lifetime_ps": 850, "percent_of_heat": 4.4}, {"branch": 2, "at": "q = (0, 1/7, 0)", "equivalent_wavevectors": 2, "frequency_cm-1": 25, "speed_km_per_s": 3.3, "lifetime_ps": 780, "percent_of_heat": 4.2}, {"branch": 3, "at": "q = (0, 1/7, 0)", "equivalent_wavevectors": 2, "frequency_cm-1": 52, "speed_km_per_s": 6.6, "lifetime_ps": 120, "percent_of_heat": 2.7}, {"branch": 1, "at": "q = (1/9, 1/7, 0)", "equivalent_wavevectors": 4, "frequency_cm-1": 31, "speed_km_per_s": 3.1, "lifetime_ps": 280, "percent_of_heat": 2.2}, {"branch": 3, "at": "q = (0, 1/7, 1/5)", "equivalent_wavevectors": 4, "frequency_cm-1": 67, "speed_km_per_s": 6.0, "lifetime_ps": 74, "percent_of_heat": 2.1}, {"branch": 3, "at": "q = (1/9, 1/7, 1/5)", "equivalent_wavevectors": 8, "frequency_cm-1": 73, "speed_km_per_s": 5.5, "lifetime_ps": 49, "percent_of_heat": 2.1}, {"branch": 2, "at": "q = (1/9, 0, 1/5)", "equivalent_wavevectors": 4, "frequency_cm-1": 30, "speed_km_per_s": 3.0, "lifetime_ps": 280, "percent_of_heat": 2.0}, {"branch": 2, "at": "q = (1/9, 1/7, 1/5)", "equivalent_wavevectors": 8, "frequency_cm-1": 42, "speed_km_per_s": 3.4, "lifetime_ps": 110, "percent_of_heat": 1.8}], "heat_capacity_weighted_anharmonic_linewidth_percent_of_frequency": 0.83, "cubic_forces_at_classical_thermal_displacements_percent_of_harmonic": 15, "four_phonon_percent_of_heat_carrying_phonons_scattering": 6, "tunnelling_percent_of_conductivity": 1}, "ground_state": {"method": "r²SCAN", "program": "dft", "energy_above_hull_meV_per_atom": 0, "magnetic_order": "none"}, "notes_on_the_results": {"notes": ["The conductivity would be 7% higher without four-phonon scattering, and unchanged in the relaxation-time approximation.", "Our own correction for the longest sound waves, which phono3py's mesh samples poorly, gives 14% of the conductivity.", "By the fitted force constants, the lowest optical mode at Γ is 136 cm⁻¹, moving the atoms mostly along a, with 77% of its kinetic energy on Zn and 13% on Pt; and the lowest mode of the waves that double the cell, at q = (1/2, 0, 1/2), is 70 cm⁻¹, with 67% of its kinetic energy on Pt, 16% on O and 13% on Zn. A mode can be low because its atoms are heavy, so these shares needn't show which atom is held most loosely.", "A separate calculation of its harmonic spectrum, by frozen waves, found no imaginary mode at its own wavevectors."]}, "run_times": {"this_property": ["Drawing of randomly displaced supercells: 2 s on 4 vCPUs (AMD EPYC).", "r²SCAN single point, 65 runs: from 7 s (56 atoms, 9 k-points) to 80 s (70 atoms, 3×3×3 k-mesh) on 16 vCPUs, summing to 17 min.", "r²SCAN single point, 39 runs: from 12 s (42 atoms, 12 k-points) to 75 s (42 atoms, 36 k-points) on 4 vCPUs, summing to 22 min.", "r²SCAN DFPT permittivity and Born charges with their ground state (14 atoms, 144 k-points, further k-points of its own for the field's response): 40 s on 16 vCPUs (Intel Xeon).", "phono3py and FourPhonon, phonon Boltzmann transport with three-phonon scattering and randomly sampled four-phonon processes, after a fit of force constants to given forces (14 atoms, 630 three-phonon q-points): 6.2 min on 16 vCPUs (AMD EPYC).", "Together these used 7.7 vCPU-hours."]}}